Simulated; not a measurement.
{"formula": "Ca2ScTaO6", "space_group": "P2_1/c", "property": "Seebeck coefficient against doping and temperature", "of": {"carriers": "holes"}, "method": {"name": "Boltzmann equation at a constant relaxation time, on HSE06's bands with spin–orbit coupling, as our own script fitted them to its levels and r²SCAN's", "program": "The DFT code and BoltzTraP2 26.3.1", "known_error": "In our only tests with gaps over 1 eV in r²SCAN, on three oxides and TiCoSb, whose gaps reach 2.2 eV, it fell short of all 14 measured coefficients, typically by a third."}, "notes": ["BoltzTraP2 interpolated the bands from 195 k-points that symmetry leaves distinct, and misses further points near the edges by about 3 meV.", "Each mass is that of one parabolic band with as many holes and the same conductivity or Seebeck coefficient.", "The values without an axis are for grains of all orientations side by side. In so low a symmetry the axes are the conductivity's principal ones, which are found anew at each doping and temperature.", "While one sign of carrier conducts, the coefficient depends on how the relaxation time changes with energy, and not on its length. The second set of values has scattering in proportion to the density of states, which in doped crystals missed measurements by more, nearly always falling short, and sometimes had the wrong sign.", "Doping only moves the Fermi level in the static crystal's bands, which is crude at 10²¹ per cm³. Phonon drag and polarons are left out, and whether the crystal can be so doped or so heated isn't calculated.", "The remaining notes are on the crystal's structure and ground state.", "In a wide-gap oxide of Ti, V, Nb, Ta, Mo or W, the gap in r²SCAN is typically 0 to 15% below the measured edge of absorption, by our tests."], "caution": "Some of these results are doubtful; see the notes after them.", "values": {"net_doping_per_cm3": [1e+18, 1e+19, 1e+20, 1e+21], "seebeck_coefficient_microvolt_per_K": {"300 K": [645, 448, 265, 135], "600 K": [817, 619, 422, 240], "900 K": [895, 697, 499, 307]}, "seebeck_coefficient_with_scattering_by_density_of_states_microvolt_per_K": {"300 K": [524, 327, 142, -5], "600 K": [683, 485, 288, 104], "900 K": [768, 569, 372, 181]}, "seebeck_coefficient_by_axis_microvolt_per_K": {"best conducting": {"300 K": [616, 420, 234, 100], "600 K": [782, 584, 388, 208], "900 K": [864, 666, 469, 278]}, "second": {"300 K": [677, 522, 335, 173], "600 K": [855, 657, 460, 269], "900 K": [922, 724, 526, 331]}, "third": {"300 K": [719, 481, 300, 170], "600 K": [846, 648, 451, 265], "900 K": [912, 714, 516, 322]}}, "conductivity_over_relaxation_time_1e18_per_ohm_m_s": {"300 K": [0.011, 0.11, 1.0, 6.2], "600 K": [0.0043, 0.043, 0.42, 3.7], "900 K": [0.003, 0.03, 0.29, 2.8]}, "conductivity_over_relaxation_time_by_axis_1e18_per_ohm_m_s": {"best conducting": {"300 K": [0.022, 0.22, 1.9, 9.7], "600 K": [0.0065, 0.065, 0.63, 5.1], "900 K": [0.0038, 0.038, 0.38, 3.5]}, "second": {"300 K": [0.0059, 0.059, 0.58, 5.1], "600 K": [0.0035, 0.035, 0.35, 3.3], "900 K": [0.0028, 0.028, 0.28, 2.7]}, "third": {"300 K": [0.0059, 0.059, 0.55, 4.0], "600 K": [0.003, 0.03, 0.3, 2.7], "900 K": [0.0023, 0.023, 0.23, 2.2]}}, "fermi_level_below_the_valence_band_top_eV": {"300 K": [-0.12, -0.06, 0.0, 0.07], "600 K": [-0.36, -0.24, -0.12, 0.01], "900 K": [-0.61, -0.43, -0.25, -0.07]}, "conductivity_mass_in_electron_masses": {"300 K": [2.5, 2.5, 2.8, 4.5], "600 K": [6.5, 6.5, 6.6, 7.6], "900 K": [9.5, 9.5, 9.6, 10]}, "seebeck_mass_in_electron_masses": {"300 K": [3.2, 3.3, 3.6, 5.2], "600 K": [6.1, 6.1, 6.2, 6.7], "900 K": [7.5, 7.5, 7.5, 7.7]}, "highest_power_factor_over_relaxation_time_1e10_W_per_m_K2_s": {"300 K": 11, "600 K": 21, "900 K": 26}, "doping_at_that_power_factor_per_cm3": {"300 K": 1e+21, "600 K": 1e+21, "900 K": 1e+21}, "seebeck_coefficient_at_that_power_factor_microvolt_per_K": {"300 K": 135, "600 K": 240, "900 K": 307}, "gap_of_these_bands_eV": 5.4}, "structure": {"cell": {"a": 5.487, "b": 5.655, "c": 9.586, "beta": 124.97}, "sites": [["Ca", "4e", 0.2612, 0.0507, 0.7486], ["Sc", "2a", 0, 0, 0], ["Ta", "2d", 0.5, 0, 0.5], ["O", "4e", 0.1598, 0.0337, 0.2573], ["O", "4e", 0.2576, 0.6964, 0.0492], ["O", "4e", 0.3601, 0.2108, 0.0536]], "relaxed_in": "r²SCAN", "starting_structure": "a calculated one from the Materials Project"}, "ground_state": {"method": "r²SCAN", "program": "dft", "energy_above_hull_meV_per_atom": 0, "magnetic_order": "none"}, "notes_on_the_results": {"notes": ["The bands are r²SCAN's, corrected by a fit to HSE06's own levels at 38 k-points. Near the edges the fit misses a point that is left out of it by about 6 meV, on average.", "The bands have a gap of 5.40 eV, against a gap of 4.28 eV in r²SCAN with spin–orbit coupling.", "Within 0.3 eV of their top, the valence bands have maxima at Γ (one valley), at Γ (one valley, 0.05 eV lower), at a point near k = (0.42, 0, −0.08) (2 valleys, 0.08 eV lower), at Γ (one valley, 0.16 eV lower) and further off at other points. Here k is in the reciprocal axes of the conventional cell. Valleys with a barrier of under 15 meV between them count as one.", "The highest power factor is sought among the dopings of 10¹⁷ to 10²¹ per cm³ that give the coefficient the carriers' own sign, and leave the Fermi level within 0.5 eV of the gap. At 300, 600 and 900 K it is still rising at one of those limits."]}, "run_times": {"this_property": ["r²SCAN+SOC single point with band energies, 6 runs (20 atoms, 36 k-points): from 7 s (bands at 8 k-points) to 63 s (bands at 83 k-points) on 16 vCPUs (AMD EPYC), summing to 3.1 min.", "Gaussian-process model of a hybrid's correction to the bands, 3 runs: 1 to 2 s each on 4 vCPUs (AMD EPYC), summing to 5 s.", "HSE06+SOC single point with band energies, 3 runs (20 atoms, 18 k-points, light settings): from 84 s (bands at 12 k-points) to 2.0 min (bands at 9 k-points) on 16 vCPUs (AMD EPYC), summing to 4.8 min.", "BoltzTraP2, band interpolation and Boltzmann transport (20 atoms, 21 bands, 195 irreducible k-points): 8 s on 4 vCPUs (AMD EPYC).", "BoltzTraP2, band interpolation and search for valleys (20 atoms, 21 bands, 195 irreducible k-points): 4 s on 4 vCPUs (AMD EPYC).", "Together these used 2.1 vCPU-hours."]}}